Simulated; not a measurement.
{"guest": "I", "face": "NiAl(110)", "about": "I in place of Al, from the face inwards. That bears on whether it gathers at the face of a growing film of NiAl, or is buried in it. The face was cut from the crystal with a = 2.88 Å, with Al and Ni outermost.", "method": "Plane-wave PAW DFT in VASP 6.6.1, with its usual datasets at 450 eV. rev-vdW-DF2 made the structures, from the proposals of the learned potential PET-MAD. RPBE, BEEF-vdW and r²SCAN+rVV10 are single points on those, with all lengths scaled to each one's own lattice. The face is an ideal one, in a small cell with no other defect, and energies are electronic unless they say otherwise. The slab is Al36Ni36, 10.3 Å thick with its lowest 24 atoms held, in a cell of 0.70 nm² by 23.7 Å. Its k-mesh is 3×3 for structures and 4×4 shifted for energies, which are extrapolated from a Gaussian smearing of 0.2 eV, and have a dipole correction. The slab's runs have no spin, and each state was tested for a magnet from one start in rev-vdW-DF2. Against rev-vdW-DF2's, lengths are +1.3% in RPBE, +0.7% in BEEF-vdW, -0.7% in r²SCAN+rVV10. The guest is counted from HI less ½ H2, in the gas, and the atom that it replaces from solid Al, which needn't be in equilibrium with this compound.", "search": "One Al atom was replaced in each of 3 of its planes. At each site, PET-MAD relaxed 32 starts up to 1.5 Å off the site, and DFT the lowest one or two that stayed within 2.4 Å of it and left the other atoms on theirs. Any structure in which whole planes of the film had slid was set aside, even if lower, since these values are for the unfaulted film. The guest may be lower between the atoms, on top of the face, or where a neighbour has filled the site, none of which is sought here, and nor is any barrier.", "known_errors": ["Our check against measurements, mostly quoted ones, had only lone atoms in pure metals, with no halogen and only two on a lattice site. It added the interstitials' zero-point energies. For the deepest H's energy against the enthalpy of solution in the bulk, in 14 cases (H), rev-vdW-DF2 was off by a mean 0.11 eV (24% of their mean size), and by 21% in the changes between them, which met our mark. The first figure is 42% in RPBE, 52% in BEEF-vdW and 23% in r²SCAN+rVV10. For the face's state against the deepest, beside the enthalpy of segregation, in 15 cases (C, S, Si and H), rev-vdW-DF2 was off by a mean 0.29 eV (23% of their mean size), and by 56% in the changes between them, which missed our mark. The first figure is 25% in RPBE, 25% in BEEF-vdW and 30% in r²SCAN+rVV10. Those on a lattice site were off by 0.70 eV (50%) and 0.75 eV (79%), against measurements that we had marked beforehand as weak.", "In random samples, the differences between a case's states and tops moved by a mean 0.01 eV (1% of their mean size) and at most 0.10 eV, in 174 cases, with two more k-points each way in rev-vdW-DF2. Lone atoms' formation energies then moved by a mean 0.01 eV (1% of their mean size) and at most 0.14 eV, in 171 cases. The Bader charges' grid wasn't tested.", "Our DFT code, a second code with its own datasets, differed on the energies between states and tops by a mean 0.02 eV (1% of their mean size) and at most 0.14 eV, in 122 cases, and in r²SCAN+rVV10 by a mean 0.02 eV (1% of their mean size) and at most 0.15 eV, in 122 cases. It didn't repeat the formation energies.", "On lattice sites, a larger slab moved those differences in rev-vdW-DF2 by a mean 0.11 eV (13% of their mean size) and at most 0.53 eV, in 18 cases, and the formation energies by a mean 0.09 eV (5% of their mean size) and at most 0.59 eV, in 20 cases.", "Between the atoms, a larger slab moved those differences in rev-vdW-DF2 by a mean 0.08 eV (4% of their mean size) and at most 0.37 eV, in 9 cases, and the formation energies by a mean 0.05 eV (4% of their mean size) and at most 0.20 eV, in 9 cases.", "With three times the starts, on the same potential, 1 of 119 states and 1 of 15 tops were new or over 0.05 eV lower."], "sites": [{"site_under_the_outermost_atoms_Å": 0.0, "the_guest_lies": "beside or over the vacancy, rather than in it", "formation_energy_eV": {"rev-vdW-DF2": 0.44, "RPBE": 0.91, "BEEF-vdW": 0.54, "r²SCAN+rVV10": 0.63, "range": "0.47 eV, 75% of their mean size", "signs": "agree"}, "energy_over_that_at_4.2_Å_eV": {"rev-vdW-DF2": -3.95, "RPBE": -4.07, "BEEF-vdW": -4.15, "r²SCAN+rVV10": -4.54, "range": "0.59 eV, 14% of their mean size", "signs": "agree"}, "in_rev-vdW-DF2": {"move_off_the_site_Å": 1.4, "height_over_the_clean_face's_outermost_atoms_Å": 1.34, "nearest_neighbours_Å": {"Ni": [2.66, 2.75, 3.04, 3.23], "Al": [2.96]}, "bader_charge_e": -0.31, "largest_move_of_a_film_atom_Å": 0.12, "it_and_its_neighbours_Å": "I 0.00 0.00 1.34; Ni 1.47 1.62 -0.17; Ni -2.30 0.28 -0.15; Al -0.95 2.41 -0.09; Ni 2.42 -1.04 -0.18; Ni -1.42 -2.45 -0.20"}}, {"site_under_the_outermost_atoms_Å": 2.1, "the_guest_lies": "in the site", "formation_energy_eV": {"rev-vdW-DF2": 4.08, "RPBE": 4.71, "BEEF-vdW": 4.41, "r²SCAN+rVV10": 4.84, "range": "0.76 eV, 17% of their mean size", "signs": "agree"}, "energy_over_that_at_4.2_Å_eV": {"rev-vdW-DF2": -0.3, "RPBE": -0.27, "BEEF-vdW": -0.28, "r²SCAN+rVV10": -0.33, "range": "0.06 eV, 20% of their mean size", "signs": "agree"}, "in_rev-vdW-DF2": {"move_off_the_site_Å": 0.22, "height_over_the_clean_face's_outermost_atoms_Å": -1.91, "nearest_neighbours_Å": {"Ni": [2.5, 2.5, 2.59, 2.59, 2.61, 2.61, 2.76, 2.76], "Al": [2.97, 2.97, 3.03, 3.03]}, "bader_charge_e": -0.24, "largest_move_of_a_film_atom_Å": 0.28, "it_and_its_neighbours_Å": "I 0.00 0.00 -1.91; Ni 0.54 -1.54 -0.01; Ni -0.54 1.54 -0.01; Ni -1.45 -2.14 -2.09; Ni 1.45 2.14 -2.09; Ni -2.49 0.76 -2.10; Ni 2.49 -0.76 -2.10; Ni -0.50 1.41 -4.23; Ni 0.50 -1.41 -4.23; Al 0.99 -2.79 -2.10; Al -0.99 2.80 -2.10; Al -1.99 -0.70 0.27; Al 1.99 0.70 0.27"}}, {"site_under_the_outermost_atoms_Å": 4.2, "the_guest_lies": "in the site", "formation_energy_eV": {"rev-vdW-DF2": 4.39, "RPBE": 4.98, "BEEF-vdW": 4.69, "r²SCAN+rVV10": 5.17, "range": "0.78 eV, 16% of their mean size", "signs": "agree"}, "in_rev-vdW-DF2": {"move_off_the_site_Å": 0.1, "height_over_the_clean_face's_outermost_atoms_Å": -4.06, "nearest_neighbours_Å": {"Ni": [2.61, 2.61, 2.62, 2.62, 2.63, 2.63, 2.67, 2.67], "Al": [2.96, 2.96, 2.97, 2.97, 3.01, 3.01]}, "bader_charge_e": -0.29, "largest_move_of_a_film_atom_Å": 0.23, "it_and_its_neighbours_Å": "I 0.00 0.00 -4.06; Ni 1.48 2.15 -4.10; Ni -1.48 -2.15 -4.10; Ni -0.51 1.45 -1.94; Ni 0.51 -1.45 -1.94; Ni 2.53 -0.74 -4.11; Ni -2.53 0.74 -4.11; Ni 0.50 -1.41 -6.27; Ni -0.50 1.41 -6.27; Al -0.99 2.79 -4.11; Al 0.99 -2.79 -4.11; Al 1.97 0.70 -1.95; Al -1.97 -0.70 -1.95; Al 1.97 0.70 -6.23; Al -1.97 -0.70 -6.23"}}], "doubts": ["Some of these results are doubtful; see the notes after them."], "notes_on_the_results": {"doubts": ["The state at 0.0 Å isn't the lowest that was found. A structure with the guest over 2.4 Å from the site lies 0.14 eV lower, in rev-vdW-DF2 on the structures' mesh, and such structures weren't sought for themselves."]}, "run_times": ["rev-vdW-DF2 single points on a crystal at several volumes in VASP, 2 runs (1 to 2 atoms): 364 to 381 s each on 16 vCPUs (AMD EPYC).", "RPBE single points on a crystal at several volumes in VASP, 2 runs (1 to 2 atoms): 19 to 28 s each on 16 vCPUs (AMD EPYC).", "BEEF-vdW single points on a crystal at several volumes in VASP, 2 runs (1 to 2 atoms): 347 to 385 s each on 16 vCPUs (AMD EPYC).", "r²SCAN+rVV10 single points on a crystal at several volumes in VASP, 2 runs (1 to 2 atoms): 86 to 100 s each on 16 vCPUs (AMD EPYC).", "a search with the learned potential PET-MAD, 4 runs (72 atoms): 48 to 76 s each on 16 vCPUs (AMD EPYC, Intel Xeon).", "rev-vdW-DF2 relaxation of a slab in VASP, with the learned potential PET-MAD choosing the steps, 6 runs (72 atoms): 704 to 1,196 s each on 16 vCPUs (AMD EPYC, Intel Xeon).", "rev-vdW-DF2 single point on a slab in VASP, with Bader's charges by critic2, 4 runs (72 atoms): 453 to 734 s each on 16 vCPUs (AMD EPYC, Intel Xeon).", "RPBE, BEEF-vdW and r²SCAN+rVV10 single points on a slab in VASP, 4 runs (72 atoms): 2,386 to 3,587 s each on 16 vCPUs (AMD EPYC).", "rev-vdW-DF2 test for spin in VASP, 4 runs (72 atoms): 1,135 to 2,309 s each on 16 vCPUs (AMD EPYC).", "rev-vdW-DF2 relaxation of a molecule, and its single points in four functionals, in VASP, 2 runs (2 atoms): 132 to 291 s each on 16 vCPUs (AMD EPYC, Intel Xeon)."]}